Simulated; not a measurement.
{"formula": "AgB4O6F", "space_group": "C2", "property": "Seebeck coefficient against doping and temperature", "of": {"carriers": "electrons"}, "method": {"name": "Boltzmann equation at a constant relaxation time, on HSE06's bands with spin–orbit coupling, as our own script fitted them to its levels and r²SCAN's", "program": "The DFT code and BoltzTraP2 26.3.1", "known_error": "In our only tests with gaps over 1 eV in r²SCAN, on three oxides and TiCoSb, whose gaps reach 2.2 eV, it fell short of all 14 measured coefficients, typically by a third."}, "notes": ["BoltzTraP2 interpolated the bands from 119 k-points that symmetry leaves distinct, and misses further points near the edges by about 1 meV.", "Each mass is that of one parabolic band with as many electrons and the same conductivity or Seebeck coefficient.", "The values without an axis are for grains of all orientations side by side. In so low a symmetry the axes are the conductivity's principal ones, which are found anew at each doping and temperature.", "While one sign of carrier conducts, the coefficient depends on how the relaxation time changes with energy, and not on its length. The second set of values has scattering in proportion to the density of states, which in doped crystals missed measurements by more, nearly always falling short, and sometimes had the wrong sign.", "The highest power factor is sought among the dopings of 10¹⁷ to 10²¹ per cm³ that give the coefficient the carriers' own sign, and leave the Fermi level within 0.5 eV of the gap.", "Doping only moves the Fermi level in the static crystal's bands, which is crude at 10²¹ per cm³. Phonon drag and polarons are left out, and whether the crystal can be so doped or so heated isn't calculated.", "The remaining notes are on the crystal's structure and ground state.", "r²SCAN puts Cu's and Ag's filled d levels too high, so such a compound's gap is typically 0.8 to 1.5 eV too narrow, and can close."], "values": {"net_doping_per_cm3": [1e+18, 1e+19, 1e+20, 1e+21], "seebeck_coefficient_microvolt_per_K": {"300 K": [-444, -251, -91, -21], "600 K": [-535, -338, -156, -41], "900 K": [-588, -391, -202, -59]}, "seebeck_coefficient_with_scattering_by_density_of_states_microvolt_per_K": {"300 K": [-394, -205, -61, -8], "600 K": [-485, -290, -115, -15], "900 K": [-537, -340, -155, -23]}, "seebeck_coefficient_by_axis_microvolt_per_K": {"best conducting": {"300 K": [-445, -252, -91, -22], "600 K": [-536, -339, -157, -40], "900 K": [-590, -392, -203, -55]}, "second": {"300 K": [-444, -250, -90, -21], "600 K": [-534, -338, -155, -41], "900 K": [-587, -390, -200, -60]}, "third": {"300 K": [-444, -251, -91, -22], "600 K": [-535, -338, -156, -43], "900 K": [-588, -391, -202, -62]}}, "conductivity_over_relaxation_time_1e18_per_ohm_m_s": {"300 K": [0.04, 0.4, 3.9, 33], "600 K": [0.039, 0.39, 3.8, 32], "900 K": [0.038, 0.38, 3.7, 31]}, "conductivity_over_relaxation_time_by_axis_1e18_per_ohm_m_s": {"best conducting": {"300 K": [0.043, 0.42, 4.1, 36], "600 K": [0.041, 0.41, 4.1, 35], "900 K": [0.04, 0.4, 3.9, 34]}, "second": {"300 K": [0.042, 0.42, 4.0, 32], "600 K": [0.041, 0.4, 3.9, 32], "900 K": [0.039, 0.39, 3.8, 31]}, "third": {"300 K": [0.037, 0.37, 3.5, 29], "600 K": [0.035, 0.35, 3.5, 29], "900 K": [0.034, 0.34, 3.3, 28]}}, "fermi_level_above_the_conduction_band_bottom_eV": {"300 K": [-0.07, 0.0, 0.11, 0.48], "600 K": [-0.19, -0.07, 0.09, 0.47], "900 K": [-0.34, -0.16, 0.05, 0.46]}, "conductivity_mass_in_electron_masses": {"300 K": [0.7, 0.7, 0.72, 0.86], "600 K": [0.72, 0.72, 0.74, 0.88], "900 K": [0.75, 0.75, 0.76, 0.91]}, "seebeck_mass_in_electron_masses": {"300 K": [0.68, 0.68, 0.69, 0.71], "600 K": [0.69, 0.69, 0.7, 0.69], "900 K": [0.7, 0.7, 0.7, 0.66]}, "highest_power_factor_over_relaxation_time_1e10_W_per_m_K2_s": {"300 K": 3.4, "600 K": 9.4, "900 K": 17}, "doping_at_that_power_factor_per_cm3": {"300 K": 5e+19, "600 K": 1e+20, "900 K": 2e+20}, "seebeck_coefficient_at_that_power_factor_microvolt_per_K": {"300 K": -131, "600 K": -135, "900 K": -138}, "gap_of_these_bands_eV": 5.4}, "structure": {"cell": {"a": 11.402, "b": 6.558, "c": 7.847, "beta": 109.31}, "sites": [["Ag", "4c", 0.1473, 0, 0.2229], ["B", "4c", 0.0604, 0.3124, 0.8246], ["B", "4c", 0.0968, 0.6654, 0.7868], ["B", "4c", 0.12, 0.5416, 0.2919], ["B", "4c", 0.1935, 0.0142, 0.8103], ["O", "4c", 0.0259, 0.7049, 0.2621], ["O", "4c", 0.0622, 0.3484, 0.2103], ["O", "4c", 0.0995, 0.1132, 0.8526], ["O", "4c", 0.1419, 0.468, 0.8283], ["O", "4c", 0.1873, 0.8058, 0.7982], ["O", "4c", 0.2127, 0.617, 0.2182], ["F", "4c", 0.1742, 0.5094, 0.4796]], "relaxed_in": "r²SCAN", "starting_structure": "a guess, made by putting other elements into another crystal's structure, and relaxing or resizing it with learned potentials"}, "ground_state": {"method": "r²SCAN", "program": "dft", "energy_above_hull_meV_per_atom": 1, "magnetic_order": "none"}, "notes_on_the_results": {"notes": ["The bands are r²SCAN's, corrected by a fit to HSE06's own levels at 38 k-points. Near the edges the fit misses a point that is left out of it by about 1 meV, on average.", "The bands have a gap of 5.40 eV, against a gap of 3.90 eV in r²SCAN with spin–orbit coupling.", "Within 0.3 eV of their bottom, the conduction bands have minima at Γ (one valley)."]}, "run_times": {"this_property": ["r²SCAN+SOC single point with band energies, 5 runs (24 atoms, 30 k-points): from 17 s (bands at 5 k-points) to 53 s (bands at 76 k-points) on 16 vCPUs (AMD EPYC), summing to 2.4 min.", "Gaussian-process model of a hybrid's correction to the bands, 3 runs: 1 to 2 s each on 4 vCPUs (Intel Xeon), summing to 4 s.", "HSE06+SOC single point with band energies, 3 runs (24 atoms, 18 k-points, light settings): from 2.4 min (bands at 9 k-points) to 3.8 min (bands at 12 k-points) on 16 vCPUs (AMD EPYC), summing to 9.4 min.", "BoltzTraP2, band interpolation and Boltzmann transport (24 atoms, 22 bands, 119 irreducible k-points): 8 s on 4 vCPUs (Intel Xeon).", "BoltzTraP2, band interpolation and search for valleys (24 atoms, 22 bands, 119 irreducible k-points): 3 s on 4 vCPUs (Intel Xeon).", "Together these used 3.2 vCPU-hours."]}}